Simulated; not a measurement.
{"formula": "YRuIn4", "space_group": "Pmma", "property": "plasma frequency and Fermi velocity", "method": {"name": "r²SCAN", "program": "The DFT code and BoltzTraP2 26.3.1", "known_error": "In our tests on 28 metals, its plasma frequencies missed the measured ones by 13% in the median and were mostly too high, most of all in the magnets Fe and FeSn, at 1.7 and 2.6 times the measured."}, "notes": ["BoltzTraP2 interpolated the bands from 900 irreducible k-points. The sums over the Fermi surface are at 300 K, without spin–orbit coupling. The plasma frequency is Drude's, unscreened. All electrons are taken to have one mean free path λ, which isn't calculated. Correlations that make electrons heavier are left out."], "structure": {"cell": {"a": 8.594, "b": 4.305, "c": 7.308}, "sites": [["Y", "2e", 0.25, 0, 0.3988], ["Ru", "2e", 0.25, 0, 0.7975], ["In", "2a", 0, 0, 0], ["In", "2f", 0.25, 0.5, 0.0629], ["In", "4j", 0.0637, 0.5, 0.6833]], "relaxed_in": "r²SCAN", "starting_structure": "a calculated one from the Alexandria database"}, "values": {"plasma_frequency_eV": 3.38, "rms_fermi_velocity_1e5_m_per_s": 5.68, "resistivity_times_mean_free_path_1e-16_ohm_m2": 25.6, "lowest_plasma_frequency_eV": 3.02, "highest_plasma_frequency_eV": 3.69, "resistivity_times_mean_free_path_along_best_axis_1e-16_ohm_m2": 21.3, "resistivity_times_mean_free_path_along_worst_axis_1e-16_ohm_m2": 31.7}, "ground_state": {"method": "r²SCAN", "program": "dft", "energy_above_hull_meV_per_atom": 32, "magnetic_order": "none"}, "notes_on_the_results": {"notes": ["The plasma frequency is 3.69 eV along b, 3.38 along c and 3.02 along a, with a root mean square of 3.38. On their own k-mesh, these sums have 0.30 states per eV and atom at the Fermi level.", "The resistivity times λ is 21.3 × 10⁻¹⁶ Ω m² along b, 25.9 along c and 31.7 along a, with a harmonic mean of 25.6."]}, "run_times": {"this_property": ["r²SCAN single point with band energies, 7 runs (12 atoms, 168 k-points): from 11 s (bands at 60 k-points) to 55 s (bands at 320 k-points) on 16 vCPUs, summing to 3.0 min.", "BoltzTraP2, band interpolation and Boltzmann transport, 4 runs (12 atoms): from 4 s (6 bands, 140 irreducible k-points) to 9 s (5 bands, 900 irreducible k-points) on 4 vCPUs (AMD EPYC), summing to 22 s.", "Together these used 49 vCPU-minutes."]}}